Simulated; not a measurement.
{"formula": "Zr2SiAsS2", "space_group": "P-4m2", "property": "relaxed structure and formation energy", "method": {"name": "r²SCAN", "program": "dft", "known_error": "On compounds other than oxides and halides in our tests, it missed measured formation enthalpies by 0.06 eV per atom and volumes by 1.6% on average. Its competing phases and elements may have used any of our builds. Put on one zero, their energies agreed within 0.13 meV per atom in nine of ten, but about one magnetic run in fifty ended in another state."}, "notes": ["A learned potential took the relaxation's first steps, and DFT finished it. No distortion of lower symmetry was looked for, except any that an order of spins or orbitals brings, so the crystal may be unstable against one.", "The hull is built from a list of measured and predicted phases of these elements, in the same method. Most of those were relaxed by a learned potential and then loosely by DFT, which in a few left the potential's cell as it was.", "In our tests the cohesive energies of 22 transition metals missed by 0.4 eV per atom on average, and a compound carries its elements' errors in proportion.", "The states at the Fermi level are averaged over about 0.1 eV.", "Our list of phases has no other structure of this formula, so none was compared."], "structure": {"cell": {"a": 3.641, "c": 7.982}, "sites": [["Zr", "2g", 0, 0.5, 0.2688], ["Si", "1a", 0, 0, 0], ["As", "1b", 0.5, 0.5, 0], ["S", "2g", 0, 0.5, 0.623]], "relaxed_in": "r²SCAN", "before_relaxation": {"source": "a calculated one, made by putting other elements into a structure from the Materials Project or the Crystallography Open Database and relaxing it with the learned potential PET-OMat", "space_group": "P-4m2", "cell": {"a": 3.635, "c": 8.032}, "sites": [["Zr", "2g", 0, 0.5, 0.2702], ["Si", "1a", 0, 0, 0], ["As", "1b", 0.5, 0.5, 0], ["S", "2g", 0, 0.5, 0.6194]]}}, "values": {"formation_energy_eV_per_atom": -1.318, "energy_above_hull_meV_per_atom": 68, "cohesive_energy_eV_per_atom": 5.46, "band_gap_eV": 0.0, "states_at_fermi_level_per_eV_per_atom": 0.31, "unenhanced_sommerfeld_coefficient_mJ_per_K2_per_mol_of_atoms": 0.72, "density_g_per_cm3": 5.49, "volume_Å3_per_atom": 17.64, "magnetic_order": "none", "dimensions_of_bonding": 3, "is_polar": false, "nearest_neighbours_Å": {"Si–As": 2.57, "Zr–S": 2.72}, "neighbours": {"Zr": "5 S (4 at 2.72 and 1 at 2.83 Å), 2 Si at 2.81 Å, 2 As at 2.81 Å and 4 Zr at 3.64 Å", "Si": "4 As at 2.57 Å and 4 Zr at 2.81 Å", "As": "4 Si at 2.57 Å and 4 Zr at 2.81 Å", "S": "5 Zr (4 at 2.72 and 1 at 2.83 Å)"}, "shortest_distances_of_other_pairs_Å": {"Si–Si": 3.64}, "lowest_mixture_of_other_formulas": [{"formula": "ZrAsS", "space_group": "Immm", "share_of_atoms": 0.5, "formation_energy_eV_per_atom": -1.415, "structure_is_from": "Alexandria"}, {"formula": "ZrSiS", "space_group": "P4/nmm", "share_of_atoms": 0.5, "formation_energy_eV_per_atom": -1.357, "structure_is_from": "the Materials Project"}], "energy_above_that_mixture_meV_per_atom": 68}, "notes_on_the_results": {"notes": ["Through its 2 As and 5 S, Zr shares faces with 2 Zr, edges with 6 Zr and 2 Si, and corners with 8 Zr and 4 Si. Through its 4 As, Si shares edges with 4 Zr and 4 Si, and corners with 8 Zr and 4 Si (Si–As–Si 180°).", "The formation energy is relative to ω-Zr (lower in r²SCAN than its usual form), diamond Si, black As (not its usual form) and orthorhombic S₈.", "No lower state came from starting with parallel spins."]}, "run_times": {"relaxation_and_ground_state": ["The learned potential PET-MAD, first guess at the structure, which DFT may not use (6 atoms): 10 s on 4 vCPUs (Intel Xeon).", "r²SCAN single point, 5 runs (6 atoms): from 5 s (100 k-points, spin-polarised) to 9 s (294 k-points, spin-polarised, light settings) on 4 vCPUs, summing to 30 s.", "r²SCAN relaxation (6 atoms, 384 k-points, 5 steps): 6 s on 4 vCPUs (AMD EPYC 9R45).", "r²SCAN single point with band energies (6 atoms, 432 k-points, bands at 205 k-points): 15 s on 4 vCPUs (AMD EPYC 9R45).", "Together these used 4.1 vCPU-minutes."]}}